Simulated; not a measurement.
{"formula": "Ag3Cu3P2S8", "space_group": "P1", "property": "point defect", "of": {"defect": "Cl on S's site", "site": ["S", "1a", 0.4005, 0.5022, 0.7772]}, "method": {"name": "DD-RSH-CAM supercell at one k-point, with the atoms held where r²SCAN left them after a search in PBEsol, and corrected for its size", "program": "VASP 6.6.1, with our DFT code for the band gap and the permittivities, and pydefect 0.10.1 for the correction", "known_error": "Seventeen donors' levels were 0.19 eV from measured ones on average, but the six deeper than 0.1 eV were 0.4 off and the worst 1.7."}, "notes": ["Only the nearest neighbours are listed, so longer bonds may be left out.", "The remaining notes are on the crystal's structure and ground state.", "r²SCAN puts Cu's and Ag's filled d levels too high, so such a compound's gap is typically 0.6 to 1.1 eV too narrow, and can close."], "caution": "Some of these results are doubtful; see the notes after them.", "values": {"host_band_gap_eV": 2.78, "stable_charges": [1, -1], "further_charges_may_be_stable": true, "transition_levels": [{"charges": "+1/-1", "above_valence_band_eV": 1.49, "below_conduction_band_eV": 1.29}]}, "structure": {"cell": {"a": 6.261, "b": 6.365, "c": 7.705, "alpha": 89.59, "beta": 89.63, "gamma": 89.48}, "sites": [["Ag", "1a", 0, 0, 0], ["Ag", "1a", 0.0079, 0.474, 0.7398], ["Ag", "1a", 0.4834, 0.2983, 0.4914], ["Cu", "1a", 0.0023, 0.4863, 0.2464], ["Cu", "1a", 0.4877, 0.8577, 0.7512], ["Cu", "1a", 0.494, 0.8416, 0.2468], ["P", "1a", 0.4944, 0.3482, 0.0019], ["P", "1a", 0.9805, 0.974, 0.4919], ["S", "1a", 0.313, 0.9351, 0.4967], ["S", "1a", 0.3624, 0.5026, 0.2161], ["S", "1a", 0.4001, 0.0326, 1.0012], ["S", "1a", 0.4005, 0.5022, 0.7772], ["S", "1a", 0.821, 0.363, 0.0141], ["S", "1a", 0.8521, 0.8471, 0.7159], ["S", "1a", 0.859, 0.8161, 0.278], ["S", "1a", 0.8894, 0.2846, 0.4752]], "relaxed_in": "r²SCAN", "starting_structure": "a calculated one from the Materials Project"}, "ground_state": {"method": "r²SCAN", "program": "our DFT code", "energy_above_hull_meV_per_atom": 6, "magnetic_order": "none"}, "notes_on_the_results": {"notes": ["Charges from +1 to −1 were calculated, in a supercell of 64 atoms whose images lie 11.8 Å apart. There, at one mean-value k-point, away from Γ, VASP relaxed 13 defect structures with PBEsol, and then, with r²SCAN, the best at each charge that the defect held. A relaxation stops, often at its first step in the second functional, once it is predicted to gain under 4 meV more in the first or 8 meV in the second, and that gain is counted. One that runs out of steps may have up to 50 meV left. The size correction (after Kumagai and Oba) uses a static permittivity of 9.3 to 9.9 by axis. Of three sites it is on the one that is lowest at a charge of +1, by 0.08 and 0.31 eV in PBEsol. Its other charges were started only there, and on another site its levels may differ. Of the eight sites that S has, only three were calculated.", "VASP then ran DD-RSH-CAM on four of the defect's structures and on the perfect cell, with the atoms held. Those are the states that were stable in r²SCAN or might become so, and the hybrid hasn't tested any other charge. The valence-band top is the perfect cell's highest level, moved by r²SCAN's step from its k-point to the true top, and the gap of 2.8 eV is DD-RSH-CAM's by our DFT code. DD-RSH-CAM's share of exact exchange falls from 100% at short range to 13% at long range, which is the inverse of the crystal's electronic permittivity, and is half way between at 0.4 Å. In our tests DD-RSH-CAM gives Cu₂O its measured gap, but makes those of CuCl, CuBr and CuI 0.5 to 0.8 eV too wide.", "As the Fermi level rises through the gap, the defect's charge goes from +1 to −1. (+1/−1) lies 1.49 eV above the valence-band top and 1.29 eV below the conduction-band bottom. It takes more than one electron at once, but there the charge 0 lies 0.03 eV higher, so near that a negative U isn't shown.", "Counting from the valence-band top, the study from r²SCAN's energies, in HSE06's gap of 2.3 eV, has (+1/0) at 1.02 eV; (0/−1) at 1.17 eV. That puts (+1/0) 1.31 eV and (0/−1) 1.17 eV below HSE06's conduction-band bottom.", "At a charge of +1, it has 1 P at 2.09 Å and 1 Ag at 2.87 Å, where S had 1 P at 2.07 Å, 1 Cu at 2.34 Å and 2 Ag at 2.48 to 2.61 Å (of which 1 Ag is now 3.37 Å away and 1 Cu is now 3.15 Å away). At a charge of −1, it has 1 Cu at 2.40 Å and 2 Ag at 2.55 to 2.58 Å, where S had 1 P at 2.07 Å, 1 Cu at 2.34 Å and 2 Ag at 2.48 to 2.61 Å (of which 1 P is now 3.05 Å away), and lies 1.0 Å off the site."]}, "run_times": {"this_property": ["Our DFT code, r²SCAN DFPT permittivity and Born charges with their ground state (16 atoms, 54 k-points, further k-points of its own for the field's response): 1.7 min on 16 vCPUs (AMD EPYC).", "Our DFT code, RPA@r²SCAN dielectric matrix at one q-point with its ground state (16 atoms, 2 k-points, 1,281 empty bands, 150 eV screening cutoff): 31 s on 16 vCPUs (AMD EPYC).", "Our DFT code, DD-RSH-CAM single point (16 atoms, 54 k-points): 3.3 min on 32 vCPUs (AMD EPYC).", "Our DFT code, DD-RSH-CAM's screened stand-in single point with band energies (16 atoms, 54 k-points, bands at 4 k-points): 4.5 min on 32 vCPUs (AMD EPYC).", "Our DFT code, r²SCAN single point (16 atoms, 36 k-points): 21 s on 4 vCPUs (AMD EPYC).", "Our DFT code, HSE06 single point with band energies (16 atoms, 54 k-points, bands at 4 k-points): 3.0 min on 32 vCPUs (AMD EPYC).", "Our DFT code, r²SCAN single point with band energies (16 atoms, 64 k-points, bands at 4 k-points): 13 s on 16 vCPUs (AMD EPYC).", "Our DFT code, r²SCAN DFPT Γ-point phonons, permittivity and Born charges with their ground state (16 atoms, 54 k-points, further k-points of its own for the field's response): 3.4 min on 16 vCPUs (AMD EPYC).", "pydefect, finite-size charge corrections, 17 runs: 2 to 3 s each on 4 vCPUs, summing to 35 s.", "Its runs, timed or not, include those on the perfect crystal, and the semilocal search for the defect's structures."]}}